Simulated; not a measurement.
{"material": "monolayer antimonene on 1T-TaS₂", "family": "contacts to monolayer semiconductors", "design": {"channel": "antimonene", "contact": "1T-TaS2", "face": null}, "system": "monolayer antimonene on 1T-TaS₂", "channel": "antimonene", "contact": "1T-TaS₂", "contact_structure": "1T", "contact_face": "(0001)", "method": "One unstrained sheet on a slab of the contact, relaxed in r²SCAN+rVV10 by our DFT code, with 0.1 eV of Gaussian smearing, from a structure that the learned potential PET-MAD had chosen and relaxed. The free sheet's HSE06 band edges, with spin–orbit shifts from r²SCAN in VASP, are placed by the electrostatic potential at the sheet's innermost atoms. The values are the cells' weighted mean.", "check_against_measurements": {"summary": "Against published spectra of 18 monolayers on clean conductors (such as those of Bruix et al.), hole barriers were 0.20 eV off (root mean square, and 0.64 at worst), and the change from one channel to another 0.13 eV off, while three monolayer transistors' electron barriers (Xing et al. and Liu et al.) were 0.16 to 0.63 eV under the calculated ones. The change from one contact to another is much less sure: in those spectra it was 0.23 eV off, no better than predicting no change (0.20), and in devices, mostly of thicker flakes that were calculated as one sheet, it was 0.34 eV off against 0.42, a gain that rests on one laboratory's series, with only 5 of 14 large calculated changes measured at half their size or more. One more measured contact gave no result, as its relaxation didn't settle. A later comparison, with one spectrum each of MoSSe, WSSe, PtTe₂, phosphorene, arsenene and PbI₂ (such as that of Sakano et al.), was worse: their hole barriers were 0.38 eV off (0.73 for phosphorene), and a change of channel 0.41 eV, against 0.73 for predicting none. Beyond those, only the dichalcogenides of Mo and W, PtSe₂, InSe and GaSe were compared. The other properties, the metallic compounds and most of the other contacts weren't.", "properties": {"electron barrier": {"bar": "missed, with an error of 0.23 eV in a change of contact in spectra, against 0.20 for predicting no change, though it met the bar in devices and, over all the spectra, for a change of channel", "least_change_taken_as_resolved": "0.45 eV"}, "hole barrier": {"bar": "missed, with an error of 0.23 eV in a change of contact in spectra, against 0.20 for predicting no change, though it met the bar in devices and, over all the spectra, for a change of channel", "least_change_taken_as_resolved": "0.45 eV"}}, "failed": {"a barrier's change between two contacts, against spectra": "an error in a change of 0.23 eV, against a bar of 0.40 and 0.20 for predicting no change, though it beat that against devices"}}, "limits": "This is an ideal, clean and static contact to an undoped sheet, unlike a metal that is evaporated straight onto one. The free sheet's edges are moved rigidly, which leaves out the contact's screening of the gap and the mixing of their states. Barriers read from transistors can be far lower. Only pure Fe, Co and Ni have spin, and no charge density wave is looked for, though a contact's free top layer can relax into one. The sheet can shift one thin slab's work function by up to about 0.3 eV.", "definitions": "The electron barrier is the sheet's conduction edge less the Fermi level, and the hole barrier the Fermi level less its valence edge. The spacing is between the two facing planes of atoms. The work of separation parts the two without letting either relax.", "free_sheet": {"structure": "buckled honeycomb", "lattice_A": [4.071, 4.071], "ionisation_energy_eV": 4.9, "electron_affinity_eV": 3.431}, "values": {"electron_barrier_eV": 1.319, "hole_barrier_eV": 0.15, "work_function_of_slab_underside_eV": 5.195, "vacuum_level_change_on_adding_sheet_eV": -0.442, "rigid_work_of_separation_J_per_m2": 0.28, "spacing_between_outer_planes_A": 3.309}, "cells": [{"contact_thickness": "2 layers", "contact_strains": [0.0005, 0.0005], "area_A2": 186.55, "weight": 1, "values": {"electron_barrier_eV": 1.319, "hole_barrier_eV": 0.15, "work_function_of_slab_underside_eV": 5.195, "vacuum_level_change_on_adding_sheet_eV": -0.442, "rigid_work_of_separation_J_per_m2": 0.28, "spacing_between_outer_planes_A": 3.309}, "largest_force_eV_per_A": 0.033, "structure_from_learned_potential": {"cell_A": [[-4.071, 14.101, 0.0], [-10.177, -10.576, 0.0], [0.0, 0.0, 28.376]], "symbols": ["Sb", "Sb", "Sb", "Sb", "Sb", "Sb", "Sb", "Sb", "Sb", "Sb", "Sb", "Sb", "Sb", "Sb", "Sb", "Sb", "Sb", "Sb", "Sb", "Sb", "Sb", "Sb", "Sb", "Sb", "Sb", "Sb", "S", "S", "S", "S", "S", "S", "S", "S", "S", "S", "S", "S", "S", "S", "S", "S", "S", "S", "S", "Ta", "Ta", "Ta", "Ta", "Ta", "Ta", "Ta", "Ta", "Ta", "Ta", "Ta", "Ta", "Ta", "Ta", "Ta", "Ta", "Ta", "Ta", "Ta", "S", "S", "S", "S", "S", "S", "S", "S", "S", "S", "S", "S", "S", "S", "S", "S", "S", "S", "S", "S", "S", "S", "S", "S", "S", "S", "S", "S", "S", "S", "S", "S", "S", "S", "S", "S", "S", "S", "Ta", "Ta", "Ta", "Ta", "Ta", "Ta", "Ta", "Ta", "Ta", "Ta", "Ta", "Ta", "Ta", "Ta", "Ta", "Ta", "Ta", "Ta", "Ta", "S", "S", "S", "S", "S", "S", "S", "S", "S", "S", "S", "S", "S", "S", "S", "S", "S", "S", "S"], "positions_A": [[-14.494, -2.34, 19.611], [-12.474, -1.182, 21.296], [-16.566, 1.172, 19.61], [-14.539, 2.34, 21.279], [-18.543, 4.708, 19.644], [-16.56, 5.868, 21.371], [-12.495, 1.162, 19.638], [-10.443, 2.326, 21.282], [-14.562, 4.714, 19.661], [-12.49, 5.892, 21.268], [-16.571, 8.153, 19.635], [-14.522, 9.389, 21.229], [-10.411, 4.704, 19.678], [-8.42, 5.882, 21.376], [-12.481, 8.217, 19.583], [-10.463, 9.388, 21.26], [-14.519, 11.768, 19.616], [-12.506, 12.917, 21.314], [-6.442, 4.737, 19.632], [-4.351, 5.87, 21.246], [-8.425, 8.172, 19.641], [-6.377, 9.386, 21.25], [-10.464, 11.772, 19.658], [-8.406, 12.927, 21.289], [-12.503, 15.235, 19.611], [-10.461, 16.449, 21.232], [-9.789, -7.243, 16.141], [-6.61, -5.946, 16.134], [-9.321, -3.846, 16.139], [-12.017, -1.794, 16.29], [-6.164, -2.59, 16.16], [-8.92, -0.517, 16.205], [-11.585, 1.546, 16.234], [-3.138, -1.325, 16.25], [-5.784, 0.787, 16.325], [-8.433, 2.773, 16.334], [-11.172, 4.798, 16.167], [-0.037, -0.032, 16.28], [-2.691, 2.012, 16.205], [-5.393, 4.074, 16.314], [-7.997, 6.144, 16.2], [-2.283, 5.439, 16.166], [-4.889, 7.423, 16.232], [-7.559, 9.463, 16.283], [-4.502, 10.768, 16.353], [-8.577, -5.678, 14.699], [-5.246, -4.397, 14.678], [-8.029, -2.162, 14.734], [-10.994, -0.198, 14.709], [-5.028, -0.842, 14.729], [-7.636, 1.064, 14.726], [-10.208, 2.952, 14.729], [-1.934, 0.06, 14.708], [-4.699, 2.339, 14.72], [-7.286, 4.24, 14.719], [-9.864, 6.197, 14.732], [-9.122, -9.202, 14.681], [-1.716, 3.608, 14.736], [-4.367, 5.539, 14.721], [-6.691, 7.783, 14.698], [-11.354, -3.442, 14.684], [-3.758, 9.09, 14.728], [-6.333, 10.974, 14.729], [-13.595, 1.681, 14.725], [-10.54, -5.405, 13.285], [-7.356, -4.113, 13.284], [-10.052, -2.041, 13.249], [-12.777, -0.019, 13.122], [-6.929, -0.752, 13.157], [-9.621, 1.215, 13.197], [-12.295, 3.249, 13.239], [-3.833, 0.543, 13.189], [-6.535, 2.545, 13.118], [-9.198, 4.545, 13.145], [-7.826, -7.514, 13.284], [-0.807, 1.799, 13.246], [-3.482, 3.858, 13.15], [-6.157, 5.889, 13.183], [-8.752, 7.887, 13.236], [-3.052, 7.187, 13.236], [-5.634, 9.246, 13.121], [-4.258, -2.789, 13.236], [-5.261, 12.528, 13.121], [-9.748, -7.236, 10.027], [-6.642, -5.937, 10.027], [-9.32, -3.896, 10.027], [-11.998, -1.855, 10.027], [-6.213, -2.598, 10.027], [-8.891, -0.557, 10.027], [-11.569, 1.484, 10.027], [-3.106, -1.299, 10.027], [-5.785, 0.742, 10.027], [-8.463, 2.783, 10.027], [-11.141, 4.824, 10.027], [0.0, 0.0, 10.027], [-2.678, 2.041, 10.027], [-5.356, 4.082, 10.027], [-8.034, 6.123, 10.027], [-2.25, 5.381, 10.027], [-4.928, 7.422, 10.027], [-7.606, 9.463, 10.027], [-4.499, 10.761, 10.027], [-8.57, -5.69, 8.518], [-5.463, -4.391, 8.518], [-8.141, -2.35, 8.518], [-10.819, -0.309, 8.518], [-5.035, -1.051, 8.518], [-7.713, 0.99, 8.518], [-10.391, 3.03, 8.518], [-1.928, 0.247, 8.518], [-4.606, 2.288, 8.518], [-7.284, 4.329, 8.518], [-9.962, 6.37, 8.518], [-8.998, -9.03, 8.518], [-1.5, 3.587, 8.518], [-4.178, 5.628, 8.518], [-6.856, 7.669, 8.518], [-11.248, -3.649, 8.518], [-3.749, 8.968, 8.518], [-6.427, 11.009, 8.518], [-13.497, 1.732, 8.518], [-10.498, -5.442, 7.0], [-7.391, -4.144, 7.0], [-10.069, -2.103, 7.0], [-12.748, -0.062, 7.0], [-6.963, -0.804, 7.0], [-9.641, 1.237, 7.0], [-12.319, 3.278, 7.0], [-3.856, 0.495, 7.0], [-6.534, 2.536, 7.0], [-9.212, 4.577, 7.0], [-7.82, -7.484, 7.0], [-0.75, 1.794, 7.0], [-3.428, 3.834, 7.0], [-6.106, 5.875, 7.0], [-8.784, 7.916, 7.0], [-2.999, 7.174, 7.0], [-5.678, 9.215, 7.0], [-4.285, -2.845, 7.0], [-5.249, 12.555, 7.0]]}, "structure_after_dft": {"cell_A": [[-4.071, 14.101, 0.0], [-10.177, -10.576, 0.0], [0.0, 0.0, 28.376]], "symbols": ["Sb", "Sb", "Sb", "Sb", "Sb", "Sb", "Sb", "Sb", "Sb", "Sb", "Sb", "Sb", "Sb", "Sb", "Sb", "Sb", "Sb", "Sb", "Sb", "Sb", "Sb", "Sb", "Sb", "Sb", "Sb", "Sb", "S", "S", "S", "S", "S", "S", "S", "S", "S", "S", "S", "S", "S", "S", "S", "S", "S", "S", "S", "Ta", "Ta", "Ta", "Ta", "Ta", "Ta", "Ta", "Ta", "Ta", "Ta", "Ta", "Ta", "Ta", "Ta", "Ta", "Ta", "Ta", "Ta", "Ta", "S", "S", "S", "S", "S", "S", "S", "S", "S", "S", "S", "S", "S", "S", "S", "S", "S", "S", "S", "S", "S", "S", "S", "S", "S", "S", "S", "S", "S", "S", "S", "S", "S", "S", "S", "S", "S", "S", "Ta", "Ta", "Ta", "Ta", "Ta", "Ta", "Ta", "Ta", "Ta", "Ta", "Ta", "Ta", "Ta", "Ta", "Ta", "Ta", "Ta", "Ta", "Ta", "S", "S", "S", "S", "S", "S", "S", "S", "S", "S", "S", "S", "S", "S", "S", "S", "S", "S", "S"], "positions_A": [[-14.504, -2.333, 19.49], [-12.476, -1.175, 21.129], [-16.582, 1.154, 19.469], [-14.554, 2.355, 21.085], [-18.562, 4.701, 19.485], [-16.566, 5.864, 21.167], [-12.517, 1.158, 19.484], [-10.46, 2.332, 21.086], [-14.571, 4.717, 19.478], [-12.496, 5.887, 21.054], [-16.591, 8.17, 19.491], [-14.529, 9.389, 21.048], [-10.421, 4.696, 19.492], [-8.444, 5.884, 21.171], [-12.493, 8.227, 19.41], [-10.477, 9.379, 21.082], [-14.528, 11.771, 19.468], [-12.519, 12.918, 21.144], [-6.44, 4.736, 19.491], [-4.364, 5.874, 21.088], [-8.432, 8.188, 19.48], [-6.399, 9.382, 21.094], [-10.478, 11.768, 19.521], [-8.417, 12.929, 21.111], [-12.505, 15.233, 19.466], [-10.466, 16.447, 21.056], [-9.766, -7.262, 16.057], [-6.6, -5.933, 16.059], [-9.332, -3.862, 16.058], [-12.014, -1.79, 16.195], [-6.191, -2.586, 16.088], [-8.908, -0.504, 16.144], [-11.576, 1.548, 16.159], [-3.142, -1.329, 16.171], [-5.807, 0.778, 16.302], [-8.419, 2.789, 16.307], [-11.147, 4.813, 16.091], [-0.035, -0.042, 16.186], [-2.706, 2.006, 16.142], [-5.366, 4.044, 16.284], [-7.978, 6.115, 16.148], [-2.264, 5.404, 16.088], [-4.879, 7.409, 16.162], [-7.544, 9.458, 16.2], [-4.492, 10.762, 16.38], [-8.561, -5.688, 14.612], [-5.23, -4.35, 14.599], [-8.069, -2.162, 14.658], [-10.932, -0.199, 14.641], [-5.06, -0.824, 14.677], [-7.639, 1.112, 14.662], [-10.171, 2.957, 14.675], [-1.953, 0.097, 14.638], [-4.742, 2.28, 14.656], [-7.224, 4.207, 14.66], [-9.829, 6.225, 14.662], [-9.08, -9.237, 14.592], [-1.689, 3.56, 14.657], [-4.362, 5.504, 14.67], [-6.715, 7.732, 14.638], [-11.383, -3.46, 14.599], [-3.825, 9.134, 14.68], [-6.242, 10.992, 14.684], [-13.605, 1.589, 14.68], [-10.534, -5.42, 13.203], [-7.354, -4.112, 13.2], [-10.066, -2.067, 13.153], [-12.76, -0.057, 13.058], [-6.943, -0.746, 13.094], [-9.6, 1.212, 13.11], [-12.281, 3.194, 13.18], [-3.842, 0.544, 13.105], [-6.531, 2.538, 13.01], [-9.172, 4.546, 13.09], [-7.81, -7.521, 13.198], [-0.774, 1.786, 13.151], [-3.481, 3.826, 13.097], [-6.158, 5.864, 13.11], [-8.759, 7.908, 13.152], [-3.088, 7.194, 13.181], [-5.667, 9.232, 13.053], [-4.218, -2.767, 13.182], [-5.24, 12.543, 13.054], [-9.748, -7.236, 10.181], [-6.642, -5.937, 10.181], [-9.32, -3.896, 10.181], [-11.998, -1.855, 10.181], [-6.213, -2.598, 10.181], [-8.891, -0.557, 10.181], [-11.569, 1.484, 10.181], [-3.106, -1.299, 10.181], [-5.785, 0.742, 10.181], [-8.463, 2.783, 10.181], [-11.141, 4.824, 10.181], [0.0, 0.0, 10.181], [-2.678, 2.041, 10.181], [-5.356, 4.082, 10.181], [-8.034, 6.123, 10.181], [-2.25, 5.381, 10.181], [-4.928, 7.422, 10.181], [-7.606, 9.463, 10.181], [-4.499, 10.761, 10.181], [-8.57, -5.69, 8.666], [-5.463, -4.391, 8.666], [-8.141, -2.35, 8.666], [-10.819, -0.309, 8.666], [-5.035, -1.051, 8.666], [-7.713, 0.99, 8.666], [-10.391, 3.03, 8.666], [-1.928, 0.247, 8.666], [-4.606, 2.288, 8.666], [-7.284, 4.329, 8.666], [-9.962, 6.37, 8.666], [-8.998, -9.03, 8.666], [-1.5, 3.587, 8.666], [-4.178, 5.628, 8.666], [-6.856, 7.669, 8.666], [-11.248, -3.649, 8.666], [-3.749, 8.968, 8.666], [-6.427, 11.009, 8.666], [-13.497, 1.732, 8.666], [-10.498, -5.442, 7.144], [-7.391, -4.144, 7.144], [-10.069, -2.103, 7.144], [-12.748, -0.062, 7.144], [-6.963, -0.804, 7.144], [-9.641, 1.237, 7.144], [-12.319, 3.278, 7.144], [-3.856, 0.495, 7.144], [-6.534, 2.536, 7.144], [-9.212, 4.577, 7.144], [-7.82, -7.484, 7.144], [-0.75, 1.794, 7.144], [-3.428, 3.834, 7.144], [-6.106, 5.875, 7.144], [-8.784, 7.916, 7.144], [-2.999, 7.174, 7.144], [-5.678, 9.215, 7.144], [-4.285, -2.845, 7.144], [-5.249, 12.555, 7.144]]}}], "notes_on_the_results": {"notes": ["the contact's top layer has distorted, by up to 0.24 Å, as in a charge density wave that fits this cell or by the sheet's pull, while the slab's bottom was held flat, so the barriers and the step in the vacuum level include any change that this makes in the contact"]}, "run_times": ["starting structure from the learned potential PET-MAD (140 atoms): 167 s on 16 vCPUs (AMD EPYC).", "r²SCAN+rVV10 relaxation in our DFT code (140 atoms): 1,084 s on 60 vCPUs (AMD EPYC).", "r²SCAN+rVV10 single point in our DFT code (140 atoms): 172 s on 60 vCPUs (AMD EPYC).", "r²SCAN+rVV10 single points on the whole and its two parts in our DFT code (140 atoms): 288 s on 60 vCPUs (Intel Xeon)."]}